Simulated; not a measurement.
{"step": "CH2C(O)CHCHCHCH* → CH2C(O)CHCHCHC* + H*", "face": "Pt(111)", "about": "Part of a network of reactions for the thermal atomic layer deposition of Pt on itself. The slab was cut from the crystal at rev-vdW-DF2's lattice (a = 3.954 Å), and is 6.8 Å thick, with its lowest 50% of atoms held. In rev-vdW-DF2's tests of this slab with Cl, CO and an adatom, a finer k-mesh than the energies' moved an energy of adsorption by up to 0.02 eV (1.5%), a wider cell (where the site was the same) by 0.03 eV (1.7%), and more held layers by 0.04 eV (2.7%), where the percentages are of those energies' mean size.", "method": "Plane-wave PAW DFT in our DFT code. rev-vdW-DF2 made the structures and vibrations, from starts that learned potentials proposed, and r²SCAN+rVV10, optB88-vdW and RPBE are single points on those structures. optB88-vdW is close kin to rev-vdW-DF2, so their agreement shows little, and RPBE has no dispersion, so it binds large fragments too weakly. A star marks what is adsorbed. Each fragment is alone in its cell on a clean face, where a film that grows is crowded and rough. Energies are electronic, with no zero-point energy unless they say so. The slab is Pt76, with its lowest 38 atoms held, in a cell of 1.29 nm² by 22.5 Å, with a dipole correction. Its k-mesh is 2×2 shifted for structures and 3×3 shifted for energies, which are extrapolated from a Gaussian smearing of 0.2 eV. Each energy had a search for lower electronic states. rev-vdW-DF2's also tested for a magnet, and the other methods have spin only where it found one. Wavenumbers are with the slab held still, so by the reduced mass the stretch of a bond to one of its atoms is too low, by up to about half where that atom is much the lighter. Reactants and products are each at their lowest found, and apart, from runs that aren't among those timed here. Atoms count as bonded within 1.22 times the sum of their covalent radii plus 0.1 Å, and hollows of different stacking aren't told apart.", "search": "The learned potential PET-MAD began 18 scans and 40 guesses with the bonds half made, and refined the lowest, which it also tried at 24 other places. Another learned potential climbed from 32 copies of the lowest tops. DFT tried 2 of the lowest paths, and a lower one may exist. Moves between sites and conformers are taken to be faster than the step. One calculator jumped between all these structures, which is the likely cause of any warning on its trajectory's energy.", "known_errors": ["Against 15 barriers of small molecules on Ru, Rh, Ir and NiAl, derived from measurements (three are those of functionals that match molecular beams, one of them RPBE), the mean absolute error was 0.41 eV (46% of the mean size) in rev-vdW-DF2, 0.50 (55%) in r²SCAN+rVV10, 0.35 (39%) in optB88-vdW and 0.16 (18%) in RPBE. On average rev-vdW-DF2 put the 7 from the gas 0.56 eV (77%) too low, the 5 splittings on the surface 0.29 eV (31%) too low and the 3 recombinations 0.28 eV (22%) too high. In rev-vdW-DF2, 29 differences between them of over 0.2 eV (0.87 on average) were 58% off, and 86% had the right sign. So rev-vdW-DF2 missed our pass mark (0.2 eV and 25%, with differences under 50% off and 85% right in sign). RPBE met it. Trends between faces are barely tested. No measured case had a halogen, a precursor or a large ligand, or was on Mo or a silicide.", "A random 162 steps were searched again on PET-MAD alone, about three times as hard and from another seed. In rev-vdW-DF2 its top was over 0.1 eV lower (about 14% of a typical barrier) in 24, and that much higher in 11. Only 10 of the lower ones were converged saddles that lead to the products, and those were at most 0.5 eV lower.", "As a test of the program alone, VASP made r²SCAN+rVV10 single points on the same structures for 1099 steps of smaller fragments without spin. Its barriers differed from our DFT code's by a mean 0.004 eV (0.6% of their mean size), and by at most 0.03."], "outcome": "The top is a saddle that was converged on DFT's forces, with a negative curvature along its mode. DFT relaxations from its two sides gave the structures before and after it. Those could stop at 0.05 eV/Å, so either may be a shelf and no true minimum.", "top_above_the_reactants_eV": {"rev-vdW-DF2": 0.82, "r²SCAN+rVV10": 0.64, "optB88-vdW": 0.93, "RPBE": 1.1, "range": "0.46 eV, 53% of their mean size (0.29 eV without RPBE)"}, "reaction_energy_eV": {"rev-vdW-DF2": 0.13, "r²SCAN+rVV10": -0.12, "optB88-vdW": 0.27, "RPBE": 0.42, "range": "0.54 eV, 230% of their mean size (0.39 eV without RPBE)", "signs": "differ"}, "rates": {"about": "By transition-state theory, at kT/h over the highest in free energy of the top and the two sides, with no tunnelling, diffusion or count of equivalent paths. Where two fragments meet, a constant is per site, and is to be multiplied by both coverages. The adsorbate's atoms vibrate harmonically on a rigid slab, with imaginary modes and those under 50 cm⁻¹ raised to that, which understates the entropy of what is loosely bound.", "°C": [200, 300, 400], "forward": {"rev-vdW-DF2_zero_point_change_to_the_top_eV": -0.15, "rev-vdW-DF2_prefactor_over_the_top_at_300_°C_per_s": "1.2e+13", "log10_rate_constant_per_s": {"rev-vdW-DF2": [5.8, 7.2, 8.1], "r²SCAN+rVV10": [7.7, 8.7, 9.5], "optB88-vdW": [4.6, 6.1, 7.2], "RPBE": [2.8, 4.7, 6.0], "range": [4.9, 4.0, 3.5], "range_without_RPBE": [3.1, 2.6, 2.3]}}, "backward": {"rev-vdW-DF2_zero_point_change_to_the_top_eV": 0.01, "rev-vdW-DF2_prefactor_over_the_top_at_300_°C_per_s": "1.2e+13", "log10_rate_constant_per_s": {"rev-vdW-DF2": [5.7, 7.0, 7.9], "r²SCAN+rVV10": [4.9, 6.3, 7.4], "optB88-vdW": [5.8, 7.1, 8.0], "RPBE": [5.7, 7.0, 7.9], "range": [0.9, 0.8, 0.6], "range_without_RPBE": [0.9, 0.8, 0.6]}}}, "in_rev-vdW-DF2": {"apart": {"CH2C(O)CHCHCHCH*": "C to 2 Pt; C to 1 Pt (×4)", "CH2C(O)CHCHCHC*": "C to 3 Pt; C to 1 Pt (×4); O to 1 Pt", "H*": "H to 3 Pt"}, "along_the_path": {"before": {"eV_against_the_top_on_the_structures_mesh": -0.73, "parting_C1–H2_Å": 1.1, "bonded": "C to 2 Pt; C to 1 Pt (×5); O to 1 Pt"}, "top": {"eV_against_the_top_on_the_structures_mesh": 0.0, "parting_C1–H2_Å": 1.49, "bonded": "C to 3 Pt; H to 1 Pt; C to 1 Pt (×3); O to 1 Pt"}, "after": {"eV_against_the_top_on_the_structures_mesh": -0.48, "parting_C1–H2_Å": 2.52, "bonded": "C to 3 Pt; H to 1 Pt; C to 1 Pt (×3); O to 1 Pt"}}, "at_the_top": {"bonds_to_the_slab_Å": {"C1–Pt(s)": [1.97, 2.09, 2.17], "H2–Pt(s)": [1.65], "C3–Pt(s)": [2.19], "C7–Pt(s)": [2.16], "C10–Pt(s)": [2.11], "O13–Pt(s)": [2.24]}, "own_bonds_Å": {"C1–C3": 1.45, "C3–C5": 1.44, "C5–C7": 1.43, "C7–C9": 1.48, "C9–C10": 1.48, "C9–O13": 1.28}, "bader_charge_e": -0.3, "bader_charges_e": {"C1": -0.24, "C3": -0.03, "C5": -0.02, "C7": -0.07, "C9": 0.79, "C10": -0.07, "O13": -1.06}, "work_function_eV": {"clean": 5.95, "with_it": 5.03}, "d_band_centre_of_the_bonded_atoms_when_clean_eV": -2.18, "largest_move_of_a_slab_atom_Å": 0.22, "wavenumbers_cm-1": "785i 95 138 169 186 229 283 377 396 440 442 478 497 567 578 657 683 772 814 849 876 908 977 1008 1023 1134 1151 1195 1277 1340 1372 1408 1434 1871 2981 3013 3042 3054 3061", "structure_Å": "C1 0.00 0.00 1.22; H2 1.37 0.27 1.76; C3 -0.53 -1.01 2.11; H4 0.18 -1.62 2.69; C5 -1.93 -1.27 2.30; H6 -2.20 -2.25 2.68; C7 -2.98 -0.30 2.13; H8 -2.73 0.74 2.36; C9 -4.41 -0.68 2.21; C10 -5.41 0.41 2.21; H11 -5.06 1.36 2.62; H12 -6.37 0.08 2.62; O13 -4.77 -1.91 2.19; Pt(s) 1.80 0.12 0.17; Pt(s) -0.59 -1.73 0.05; Pt(s) -0.89 1.34 0.09; Pt(s) -3.11 -0.37 -0.03; Pt(s) -5.70 0.69 0.14; Pt(s) -5.37 -2.21 0.05"}}, "run_times": ["a search for a fragment's poses with the learned potential PET-MAD (89 atoms): 832 s on 16 vCPUs (AMD EPYC).", "a search for a step's saddles with the learned potential PET-MAD (89 atoms): 839 s on 16 vCPUs (AMD EPYC).", "rev-vdW-DF2 search for a saddle and its ends in our DFT code, with the learned potential PET-MAD choosing the steps (89 atoms): 1,346 s on 16 vCPUs (Intel Xeon).", "rev-vdW-DF2 relaxation of a slab in our DFT code (76 atoms): 85 s on 16 vCPUs (Intel Xeon).", "rev-vdW-DF2 single point on a slab in our DFT code, with a search for lower electronic states, 3 runs (76 to 89 atoms): 46 to 727 s each on 16 vCPUs (AMD EPYC, Intel Xeon).", "r²SCAN+rVV10 single point on a slab in our DFT code, with a search for lower electronic states, 2 runs (76 to 89 atoms): 208 to 244 s each on 16 vCPUs (AMD EPYC).", "optB88-vdW single point on a slab in our DFT code, with a search for lower electronic states, 2 runs (76 to 89 atoms): 71 to 97 s each on 16 vCPUs (AMD EPYC).", "RPBE single point on a slab in our DFT code, with a search for lower electronic states, 2 runs (76 to 89 atoms): 54 to 78 s each on 16 vCPUs (AMD EPYC).", "searches for saddles and their ends with a learned potential, and not DFT (89 atoms): 13 s on one shared H100.", "rev-vdW-DF2 force constants of an adsorbate by finite differences in our DFT code, 3 runs (89 atoms): 572 to 866 s each on 16 vCPUs (AMD EPYC)."]}